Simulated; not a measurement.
{"formula": "C9H7N3", "space_group": "P-1", "property": "band gap", "method": {"name": "HSE06, without phonons or spin–orbit coupling, but for the values that name the coupling", "program": "dft", "known_error": ""}, "notes": ["Coordinates of k are in the reciprocal axes of the conventional cell."], "structure": {"cell": {"a": 3.785, "b": 8.644, "c": 12.013, "alpha": 98.89, "beta": 90.57, "gamma": 98.13}, "sites": [["C", "2i", 0.0432, 0.3651, 0.145], ["C", "2i", 0.034, 0.1499, 0.227], ["C", "2i", 0.0311, 0.9056, 0.3145], ["C", "2i", 0.1232, 0.0654, 0.3106], ["C", "2i", 0.1488, 0.761, 0.9281], ["C", "2i", 0.1559, 0.895, 0.8775], ["C", "2i", 0.1585, 0.8392, 0.4047], ["C", "2i", 0.1834, 0.2017, 0.7679], ["C", "2i", 0.346, 0.4101, 0.3337], ["H", "2i", 0.1111, 0.4881, 0.1362], ["H", "2i", 0.1784, 0.4184, 0.4072], ["H", "2i", 0.267, 0.7517, 1.0085], ["H", "2i", 0.2772, 0.0136, 0.9115], ["H", "2i", 0.288, 0.1312, 0.3816], ["H", "2i", 0.4261, 0.5273, 0.3123], ["H", "2i", 0.419, 0.6404, 0.6455], ["N", "2i", 0.1509, 0.3121, 0.2372], ["N", "2i", 0.265, 0.7821, 0.4771], ["N", "2i", 0.3634, 0.2918, 0.8339]], "relaxed_in": "r²SCAN+rVV10", "starting_structure": "a measured one from the Crystallography Open Database"}, "values": {"band_gap_eV": 2.62, "gap_type": "indirect", "valence_top_at": "zone-boundary point k = (0, 0.5, −0.5)", "conduction_bottom_at": "zone-boundary point k = (0.5, −0.5, 0)", "least_direct_gap_eV": 2.87, "least_direct_gap_at": "zone-boundary point k = (0, 0.5, 0)", "band_gap_with_spin_orbit_eV": 2.62}, "ground_state": {"method": "r²SCAN+rVV10", "program": "dft", "energy_above_hull_meV_per_atom": 297, "band_gap_eV": 2.04, "magnetic_order": "none"}, "notes_on_the_results": {"notes": ["Spin–orbit coupling doesn't change the gap in r²SCAN on this structure, and so is taken not to change HSE06's.", "The remaining notes are on the crystal's structure and ground state.", "Its volume ends 5% smaller than in the measured structure from which it began. The calculation leaves out thermal and zero-point expansion."]}, "run_times": {"this_property": ["HSE06 single point with band energies (38 atoms, 30 k-points, bands at 7 k-points): 23 s on 16 vCPUs (AMD EPYC).", "r²SCAN single point, 2 runs (38 atoms): 8 s (30 k-points) and 11 s (120 k-points) on 16 vCPUs.", "r²SCAN single point with band energies, 3 runs (38 atoms, 30 k-points): from 5 s (bands at 15 k-points) to 13 s (bands at 141 k-points) on 16 vCPUs (AMD EPYC), summing to 26 s.", "r²SCAN+SOC single point with band energies (38 atoms, 30 k-points, with a search for the band edges over many further k-points): 17 s on 16 vCPUs (AMD EPYC).", "Together these used 23 vCPU-minutes.", "Of these, the runs added for a study of the band edges with spin–orbit coupling (methods run: r²SCAN, r²SCAN+SOC) used 17 vCPU-minutes.", "A calculation may also rest on runs that weren't added for it."]}}